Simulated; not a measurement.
{"formula": "MgIr4ZnGa2", "space_group": "P4/mmm", "property": "surface energy and work function", "of": {"face": "(0 0 1)", "terminations": ["MgGa, with 2 Ir at 1.54 Å beneath it as cut", "2 Ir, with ZnGa at 1.48 Å beneath it as cut"]}, "method": {"name": "r²SCAN on a slab", "program": "dft", "known_error": "In our r²SCAN tests, work functions were 0.2 eV too low on average and up to 0.7 (37 faces of 16 crystals), and five elements' mean surface energies within 21% of measurement; compounds' are untested."}, "notes": ["The surface stress is rough: in our test on one face of a metal, it went from 0.8 to 1.9 N/m with the mesh and the thickness.", "The slab's two sides differ, so its energy and stress are their means, and any pair of numbers is in the order of the terminations.", "The slab is bare and stoichiometric. A learned potential (PET-OMat) chose its cut and starting positions, from which r²SCAN relaxed it, with its middle held. A reconstruction may have been missed, and no other thickness was tried.", "The values leave out spin–orbit coupling."], "structure": {"cell": {"a": 4.275, "c": 6.05}, "sites": [["Mg", "1a", 0, 0, 0], ["Ir", "4i", 0, 0.5, 0.2553], ["Zn", "1d", 0.5, 0.5, 0.5], ["Ga", "1b", 0, 0, 0.5], ["Ga", "1c", 0.5, 0.5, 0]], "relaxed_in": "r²SCAN", "starting_structure": "a calculated one from the Open Quantum Materials Database", "slab": {"atoms": 24, "thickness_A": 18.2, "surface_cell": {"a": 4.28, "b": 4.28, "gamma": 90.0}}}, "values": {"mean_surface_energy_J_per_m2": 2.47, "work_function_eV": [2.43, 4.8], "mean_tensile_surface_stress_averaged_over_directions_N_per_m": 1.3, "outer_atoms_move_out_from_slab_middle_A": [{"Mg": 0.07, "Ga": -0.2}, {"Ir": -0.13}]}, "ground_state": {"method": "r²SCAN", "program": "dft", "energy_above_hull_meV_per_atom": 0, "magnetic_order": "none"}, "notes_on_the_results": {"notes": ["The cut breaks 21.9 Ir–Ga (2.64 Å), 21.9 Mg–Ir (2.64 Å), 10.9 Ir–Ir (3.09 Å), 5.5 Mg–Ga (3.03 Å) and 5.5 Zn–Ga (3.03 Å) bonds per nm², for the two new faces together.", "Another cut of this face gives 2.32 J/m²."]}, "run_times": {"this_property": ["The learned potential PET-OMat, first guess at the structure, which DFT may not use (8 atoms): 8 s on 4 vCPUs (Intel Xeon).", "The learned potential PET-OMat, screening and relaxations of candidate slabs, 4 runs (at most 112 atoms): from 22 s (1 face) to 3.1 min (13 faces) on 16 vCPUs, summing to 4.9 min.", "r²SCAN relaxation in a fixed cell, 6 runs (cell with vacuum): from 17 s (24 atoms, 81 k-points, 4 steps) to 95 s (48 atoms, 25 k-points, 5 steps) on 16 vCPUs, summing to 5.7 min.", "r²SCAN single point, 8 runs: from 16 s (16 atoms, 891 k-points) to 2.8 min (48 atoms, 56 k-points, cell with vacuum) on 16 vCPUs (Intel Xeon), summing to 9.9 min.", "r²SCAN single point, 3 runs (8 atoms): from 30 s (1,859 k-points) to 92 s (1,976 k-points) on 4 vCPUs (Intel Xeon), summing to 2.9 min.", "Together these used 5.6 vCPU-hours.", "These runs were for 6 cuts of its faces together."]}}